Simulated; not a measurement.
{"formula": "RbF", "space_group": "Fm-3m", "property": "the elastic constants, and the bulk, shear and Young's moduli", "method": {"name": "small strains, starting from the crystal as relaxed in optB86b-vdW", "program": "VASP 6.6.1", "run_in": "optB86b-vdW", "as_run": ["VASP strained the relaxed crystal, in optB86b-vdW."], "in_general": "The cell is strained slightly along each independent direction, its atoms are relaxed, and the elastic constants are read from the stresses, in the ground state's own method and magnetic order. The moduli are Hill's means for a dense polycrystal at 0 K. They say how a perfect crystal gives at first, and nothing of when it yields or breaks. Our DFT code, VASP or ABINIT gives the forces and stresses, and our own scripts fit the constants to them. Outside our DFT code they also relax the atoms, and they correct VASP's stress for its cutoff."}, "notes": ["VASP strained the relaxed crystal, in optB86b-vdW."], "values": {"bulk_modulus_in_GPa": 29, "shear_modulus_in_GPa": 15, "Young's_modulus_in_GPa": 38}, "structure": {"cell": {"a": 5.635}, "sites": [["Rb", "4a", 0, 0, 0], ["F", "4b", 0.5, 0.5, 0.5]], "relaxed_in": "optB86b-vdW", "starting_structure": "a measured one from the Crystallography Open Database"}, "notes_on_the_results": {"notes": ["Elastic constants in GPa (atoms relaxed under strains of about 1%): C₁₁ = 65.4, C₁₂ = 11.5, C₄₄ = 9.7.", "A polycrystal, by Hill's mean: bulk modulus 29.5 GPa, shear modulus 14.8 GPa, Young's modulus 38.0 GPa, Poisson's ratio 0.29."]}, "run_times": {"this_calculation": ["The learned potential PET-OMat, finite-difference Hessian to precondition DFT's relaxation, 2 runs (2 atoms): 1 s each on 4 vCPUs (AMD EPYC).", "VASP, optB86b-vdW relaxation in a fixed cell for the elastic constants, 2 runs (2 atoms, 432 k-points, 1 step): 18 to 21 s each on 16 vCPUs (AMD EPYC).", "Together these used 11 vCPU-minutes."]}}